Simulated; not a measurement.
{"formula": "Sr3Fe2RhO9", "space_group": "P-3m1", "property": "effective masses", "method": {"name": "r²SCAN+U without spin–orbit coupling or phonons, as the bare bands' conductivity masses, averaged over each edge's carriers at 300 K", "program": "The DFT code and BoltzTraP2 26.3.1", "known_error": "We have no test on magnets, whose masses depend strongly on the functional and the U."}, "notes": ["A carrier's mass is the harmonic mean over directions.", "The distance to the next band is the least at one k-point, among the states within 0.1 eV of the edge.", "The moments are held in their order, which a real crystal may have lost at 300 K. Another order, even of nearly the same energy, can halve or double a heavy mass.", "These masses can depend strongly on the U, and with the same U two codes differed by a quarter in one of our tests. Real carriers in such a crystal may hop as small polarons, which are left out.", "The remaining notes are on the crystal's structure and ground state.", "r²SCAN+U can choose the wrong magnetic order, or give one to a crystal that really has none."], "caution": "Some of these results are doubtful; see the notes after them.", "values": {"electron_mass_mₑ": 1.3, "electron_masses_by_direction_mₑ": {"in the ab plane": 0.86, "along c": 21}, "electron_density_of_states_mass_mₑ": 3.8, "effective_density_of_conduction_states_at_300_K_per_cm3": 1.8e+20, "distance_to_the_next_conduction_band_of_its_spin_eV": 0.11, "hole_mass_mₑ": 1.6, "hole_masses_by_direction_mₑ": {"in the ab plane": 1.5, "along c": 1.9}, "hole_density_of_states_mass_mₑ": 4.1, "effective_density_of_valence_states_at_300_K_per_cm3": 2.1e+20, "distance_to_the_next_valence_band_of_its_spin_eV": 0.0}, "structure": {"cell": {"a": 5.558, "c": 6.814}, "sites": [["Sr", "1a", 0, 0, 0], ["Sr", "2d", "1/3", "2/3", 0.3305], ["Fe", "2d", "1/3", "2/3", 0.8491], ["Rh", "1b", 0, 0, 0.5], ["O", "3e", 0.5, 0, 0], ["O", "6i", 0.1639, 0.8361, 0.6618]], "relaxed_in": "r²SCAN+U (U = 2.5 eV on Fe)", "starting_structure": "a calculated one from the Alexandria database"}, "ground_state": {"method": "r²SCAN+U", "program": "dft", "energy_above_hull_meV_per_atom": 13, "magnetic_order": "antiferromagnetic"}, "notes_on_the_results": {"notes": ["Two bands of one spin meet at the valence top, to within 5 meV.", "The gap of these bands, 0.20 eV, is well under HSE06's, 0.76, but HSE06 can overstate the gaps of such compounds, so either may be the nearer.", "The real crystal may be a metal, without these band edges.", "The magnetic cell is twice as large as the crystal's primitive cell. That folds the bands, so the next band can be the same one, brought from another wavevector.", "The remaining notes are on the crystal's structure and ground state.", "Against the structure on which the magnetic orders were first compared, the lowest one's relaxation shifts atoms by up to 0.07 Å.", "The crystal has moments on Rh, which has no U, and in our tests on such compounds so narrow a gap in r²SCAN+U was typically a seventh of HSE06's.", "The ground state leaves out spin–orbit coupling, which is strong on Rh, and can change or remove the moments, and with them the order and any gap."]}, "run_times": {"this_property": ["r²SCAN+U single point with band energies, 6 runs (30 atoms, 144 k-points, spin-polarised): from 24 s (bands at 19 k-points) to 2.6 min (bands at 320 k-points) on 16 vCPUs (AMD EPYC), summing to 9.4 min.", "BoltzTraP2, band interpolation and Boltzmann transport (30 atoms, 22 bands, 632 irreducible k-points): 19 s on 4 vCPUs (AMD EPYC).", "Together these used 2.5 vCPU-hours."]}}